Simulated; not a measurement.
{"formula": "CuRhVS4", "space_group": "Imma", "property": "plasma frequency and Fermi velocity", "method": {"name": "r²SCAN", "program": "The DFT code and BoltzTraP2 26.3.1", "known_error": "In our tests on 28 metals, its plasma frequencies missed the measured ones by 13% in the median and were mostly too high, most of all in the magnets Fe and FeSn, at 1.7 and 2.6 times the measured."}, "notes": ["BoltzTraP2 interpolated the bands from 1166 irreducible k-points. The sums over the Fermi surface are at 300 K, without spin–orbit coupling. The plasma frequency is Drude's, unscreened. All electrons are taken to have one mean free path λ, which isn't calculated. Correlations that make electrons heavier are left out.", "These are the figures of the magnetic order that is given, and can change much with that order.", "The remaining notes are on the crystal's structure and ground state.", "Without a U, r²SCAN can turn an insulating sulfide or selenide with moments into a metal, as r²SCAN did GaV₄S₈ in our tests, though most such metals had no gap in HSE06 either.", "r²SCAN can give a metal moments that are too large, or that the real one lacks, and can choose the wrong order."], "structure": {"cell": {"a": 6.714, "b": 7.118, "c": 9.875}, "sites": [["Cu", "4e", 0, 0.25, 0.631], ["Rh", "4a", 0, 0, 0], ["V", "4c", 0.25, 0.25, 0.25], ["S", "8h", 0, 0.0113, 0.2414], ["S", "8i", 0.2353, 0.25, 0.0076]], "relaxed_in": "r²SCAN", "starting_structure": "a calculated one from the Alexandria database"}, "values": {"plasma_frequency_eV": 1.83, "rms_fermi_velocity_1e5_m_per_s": 2.33, "resistivity_times_mean_free_path_1e-16_ohm_m2": 36.4, "lowest_plasma_frequency_eV": 1.48, "highest_plasma_frequency_eV": 2.0, "resistivity_times_mean_free_path_along_best_axis_1e-16_ohm_m2": 31.1, "resistivity_times_mean_free_path_along_worst_axis_1e-16_ohm_m2": 50.7, "spin_polarisation_of_current_percent": 51}, "ground_state": {"method": "r²SCAN", "program": "dft", "energy_above_hull_meV_per_atom": 11, "magnetic_order": "ferromagnetic"}, "notes_on_the_results": {"notes": ["The plasma frequency is 2.00 eV along c, 1.97 along a and 1.48 along b, with a root mean square of 1.83.", "The resistivity times λ is 31.1 × 10⁻¹⁶ Ω m² along c, 32.7 along a and 50.7 along b, with a harmonic mean of 36.4.", "The mean plasma frequency is 1.59 eV for the majority spin and 0.91 eV for the minority spin, which add in squares. In these sums the two spins have 0.30 and 0.09 states per eV and atom, with root-mean-square velocities of 2.32 and 2.38 × 10⁵ m/s. With one relaxation time, the current's spin polarisation is 51%, in favour of the majority spin."]}, "run_times": {"this_property": ["r²SCAN single point with band energies, 9 runs (14 atoms, 384 k-points, spin-polarised): from 21 s (bands at 64 k-points) to 60 s (bands at 320 k-points) on 16 vCPUs (AMD EPYC), summing to 6.3 min.", "BoltzTraP2, band interpolation and Boltzmann transport, 4 runs (14 atoms, 11 bands): from 5 s (64 irreducible k-points) to 14 s (1,166 irreducible k-points) on 4 vCPUs (AMD EPYC), summing to 32 s.", "Together these used 1.7 vCPU-hours."]}}